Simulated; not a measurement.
{"formula": "SeO2", "space_group": "P4_12_12", "property": "relaxed structure and formation energy", "method": {"name": "r²SCAN", "program": "dft", "known_error": "On oxides and halides in our tests, it missed measured formation enthalpies by 0.07 eV per atom and volumes by 1% on average. Its competing phases and elements may have used one too. Put on one zero, their energies agreed within 0.13 meV per atom in nine of ten, but about one magnetic run in fifty ended in another state."}, "notes": ["A learned potential took the relaxation's first steps, and DFT finished it. No distortion of lower symmetry was looked for, except any that an order of spins or orbitals brings, so the crystal may be unstable against one.", "The hull is built from a list of measured and predicted phases of these elements, in the same method. Most of those were relaxed by a learned potential and then loosely by DFT, which in a few left the potential's cell as it was.", "The formation energy is relative to trigonal Se and O₂ molecules.", "The gap in r²SCAN is typically 20 to 30% too narrow, by our tests."], "structure": {"cell": {"a": 4.967, "c": 7.152}, "sites": [["Se", "4a", 0.0624, 0.0624, 0], ["O", "8b", 0.1452, 0.253, 0.183]], "relaxed_in": "r²SCAN", "before_relaxation": {"source": "a calculated one from the Alexandria database", "space_group": "P4_12_12", "cell": {"a": 5.184, "c": 7.164}, "sites": [["Se", "4a", 0.0707, 0.0707, 0], ["O", "8b", 0.1539, 0.2515, 0.1869]]}}, "values": {"formation_energy_eV_per_atom": -0.648, "energy_above_hull_meV_per_atom": 57, "cohesive_energy_eV_per_atom": 3.38, "band_gap_eV": 2.89, "gap_is_direct": true, "least_direct_gap_eV": 2.89, "density_g_per_cm3": 4.18, "volume_Å3_per_atom": 14.7, "magnetic_order": "none", "dimensions_of_bonding": 3, "is_polar": false, "nearest_neighbours_Å": {"Se–O": 1.67}, "neighbours": {"Se": "4 O (2 at 1.67 and 2 at 2.17 Å, the nearest two 110° apart)", "O": "2 Se at 1.67 and 2.17 Å (138° apart)"}, "lowest_mixture_of_other_formulas": [{"formula": "Se2O5", "space_group": "P2_1/c", "share_of_atoms": 0.933, "formation_energy_eV_per_atom": -0.535, "structure_is_from": "the Materials Project"}, {"formula": "Se", "share_of_atoms": 0.067}], "energy_above_that_mixture_meV_per_atom": -149}, "measured": ["Measured on SeO2 (downeyite, P42/mbc): density 4.161 g/cm³ (X-ray).", "Measured on SeO2 (selenolite, P42/mbc): density 4.16 g/cm³ (calculated from X-ray cell).", "Measured on SeO2 (P42/mbc): formation enthalpy -225 kJ/mol (298 K, Kubaschewski thermochemical tables).", "Measured on SeO2 (P42/mbc): formation enthalpy -225.35 kJ/mol (298 K).", "Measured on SeO2 (P42/mbc): formation enthalpy -230 kJ/mol, or -0.795 eV/atom (298 K).", "Measured on SeO2 (P42/mbc): volume 14.65 Å³/atom (173 K, diffraction).", "Measured on SeO2 (P42/mbc): volume 14.58 Å³/atom (139 K, diffraction).", "Measured on SeO2 (P42/mbc): volume 14.75 Å³/atom (286 K, diffraction)."], "notes_on_the_results": {"notes": ["Through its 4 O, Se shares corners with 4 Se (Se–O–Se 138°).", "The crystal lies 57 meV per atom above another structure of this formula, a measured one (COD 9008418) in space group P4_2/mbc, whose strongest bonds, judged by their lengths, form chains. That structure has a formation energy of −0.705 eV per atom and 15.2 Å³ per atom, and is listed with 24 atoms in its primitive cell. On its own mesh of k-points, that structure's gap is 4.0 eV in r²SCAN.", "No moments survive from a start with parallel spins.", "The band gap is direct, at Γ."]}, "run_times": {"relaxation_and_ground_state": ["The learned potential PET-MAD, first guess at the structure, which DFT may not use (12 atoms): 17 s on 4 vCPUs (AMD EPYC).", "r²SCAN single point, 2 runs (12 atoms): 13 s (216 k-points) and 14 s (64 k-points, spin-polarised) on 4 vCPUs (AMD EPYC).", "r²SCAN relaxation (12 atoms, 64 k-points, 6 steps): 18 s on 4 vCPUs (AMD EPYC).", "r²SCAN single point with band energies, 2 runs (12 atoms, 64 k-points): 8 s (bands at 3 k-points) and 20 s (bands at 58 k-points) on 4 vCPUs (AMD EPYC).", "Together these used 6.0 vCPU-minutes."]}}